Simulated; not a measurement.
{"material": "amorphous SiO₂/largely crystalline HfO₂ with an oxide layer of 75% P and 25% La", "family": "dipole layers between amorphous silica and largely crystalline hafnia", "design": {"dopant": "La", "codopant": "P", "share": 75}, "added_cations_1e14_per_cm2": {"La": 1.81, "P": 5.44}, "method": "Learned potentials made this structure. NEP89 quenched the two films, and PET-MAD relaxed them, and then, with every mass set to 25 u, melted the middle of the stack at 5000 K, held it at 3200 K for 4.5 ps, cooled it to 1400 K in 9 ps and then to 100 K, and relaxed it. r²SCAN at 500 eV (PAW, Γ point, dipole correction) then relaxed it for up to 12 steps, towards 0.12 eV/Å. Atoms tagged 0 stayed where the potentials put them, and those tagged 2 moved as one body. The undoped stacks' and crystalline oxides' values were calculated beforehand in the DFT code, with the same PAW files. A threshold shift is the vacuum step of a blank, which is the same stack with a layer of HfO₂, less this stack's. In trials with P alone, no chain of bonds joined the silica to the hafnia in 3 of 16 cells. The shift of such a cell is that of two separate faces with the oxide between them, and not of a bonded gate stack.", "check_against_measurements": "This method missed its check: for six elements, differences between mean shifts were 0.32 V off, where 0.25 was allowed and predicting no change gives 0.44. That supports a large change's direction, and not its size. The other quantities are unchecked. No measured shift was compared for P.", "limits": "There is no silicon channel, gate metal or fixed charge, and the layer was put at the interface by hand. The potentials have no explicit long-range electrostatics. PET-MAD's energies favour large dipoles more than r²SCAN's do, so it probably exaggerates differences between layers. The slab's free faces can set its gap. The melt's height is fixed by an assumed volume for each oxide, which the added thickness mostly repeats.", "note": "This is one small glass. Its step scatters from glass to glass by 0.6 to 1.2 V, depending on the layer, so only the mean of many is a prediction. A state's shares are as the DFT code divides it among the atoms, and another division would give other shares.", "zero_of_the_shifts": "The blank only adds HfO₂ to HfO₂, which should shift nothing, yet its vacuum step lies 0.26 ± 0.05 V from that of the stack with no layer, for an unknown cause. So the zero of these shifts is unsure by about that much, and those from the blank were mostly more negative than the measured ones.", "threshold_shift_of_all_cells_V": {"mean": -0.51, "standard_error": 0.103, "cells": 127, "mean_from_the_stack_with_no_layer": -0.246}, "r2SCAN": {"vacuum_step_hafnia_less_silica_eV": -2.313, "slab_gap_eV": 3.273, "highest_filled_state_shares": {"O": 0.95, "Si": 0.05, "Hf": 0.0, "P": 0.0, "La": 0.0}, "lowest_empty_state_shares": {"O": 0.41, "Si": 0.0, "Hf": 0.59, "P": 0.0, "La": 0.0}, "threshold_shift_V": 0.386, "largest_force_left_eV_per_angstrom": 0.077, "dopants": {"La": {"effective_coordination_number": 7.17, "oxygen_bond_angstrom": 2.536, "share_of_its_oxygens_on_Si": 0.15, "share_of_its_oxygens_on_Hf": 0.54}, "P": {"effective_coordination_number": 3.85, "oxygen_bond_angstrom": 1.535, "share_of_its_oxygens_on_Si": 0.29, "share_of_its_oxygens_on_Hf": 0.29}}, "Si_O_Si_bridges": 44, "oxygens_on_one_Si": 9, "O_O_bonds": 0}, "structure_from_the_learned_potentials": {"cell_angstrom": [10.5, 10.5, 30.0], "elements": "O O O O Si O O Si Si Si O O Si O O O O Si Si O O O O O Si Si O Si O O O O O Si Si Si O Si Si Si Si O O O O O O Si O O O O O O O O O O Si Si Si O O Si O O Si O O O Si O O O O O Hf O O Hf O O O O Hf O O O O O O O Hf O Hf O Hf O O Hf O O Hf Hf Hf Hf O Hf Hf O O Hf O O Hf O O O O O O Hf Hf O Hf O O O O O Hf Hf Hf O O Hf O Hf O O Hf O O O O P O O O P O P O O O La O La O O O O P O O P O O P O", "tags": "10110100000110001001000101100101011111111000110110010101111011101001000121111222212212211111221112221112111221121212212121112112121222221221122211111111111111111111111111", "positions_angstrom": [[1.968, 6.62, 10.663], [8.428, 9.501, 7.429], [1.363, 2.375, 9.536], [1.181, 2.094, 12.067], [6.46, 1.243, 5.952], [8.58, 6.541, 11.631], [7.334, 5.438, 5.669], [0.918, 10.482, 6.466], [5.293, 10.36, 8.197], [8.407, 6.592, 6.128], [3.147, 2.494, 6.035], [9.958, 4.053, 12.225], [7.558, 7.823, 11.249], [2.041, 4.934, 6.005], [6.105, 4.55, 7.919], [6.341, 0.931, 7.545], [4.895, 10.099, 9.725], [0.314, 2.493, 8.279], [7.405, 8.448, 8.124], [3.298, 8.8, 11.55], [0.814, 1.424, 7.189], [8.409, 8.034, 5.297], [5.873, 8.886, 7.736], [4.712, 5.414, 9.955], [0.693, 5.272, 6.873], [6.941, 0.261, 12.124], [6.744, 1.992, 12.279], [3.574, 0.929, 6.08], [9.287, 2.164, 8.672], [5.495, 2.972, 9.966], [3.861, 0.274, 7.556], [5.382, 10.282, 12.216], [2.281, 0.068, 5.568], [0.421, 9.5, 9.222], [2.761, 7.3, 11.903], [2.883, 1.258, 16.207], [5.78, 4.461, 12.151], [0.734, 6.523, 9.627], [8.824, 1.139, 9.911], [9.06, 5.043, 11.172], [4.185, 10.142, 11.175], [7.872, 6.982, 7.62], [10.147, 10.115, 5.518], [5.003, 0.852, 5.282], [7.742, 9.22, 12.05], [0.102, 8.005, 9.696], [0.218, 3.897, 7.538], [6.476, 3.252, 11.304], [1.423, 10.333, 10.202], [9.927, 5.966, 6.102], [1.153, 6.205, 8.101], [6.12, 7.114, 11.448], [7.592, 0.254, 5.292], [1.773, 7.205, 13.228], [3.555, 4.084, 8.046], [7.377, 0.665, 10.41], [3.912, 6.278, 12.323], [7.854, 4.032, 10.744], [1.808, 1.333, 10.718], [6.264, 4.364, 6.287], [5.185, 5.806, 11.469], [9.581, 10.305, 9.498], [10.163, 5.366, 10.024], [4.898, 4.13, 8.959], [9.429, 1.746, 11.342], [6.743, 2.852, 5.837], [3.355, 4.049, 6.42], [3.316, 1.041, 11.197], [0.94, 9.397, 7.67], [4.732, 4.597, 5.732], [8.635, 9.6, 5.819], [7.612, 8.282, 9.698], [4.555, 9.708, 22.902], [2.806, 2.756, 15.34], [8.318, 8.708, 20.841], [3.821, 4.598, 21.091], [9.269, 4.497, 18.964], [7.324, 0.962, 24.662], [2.026, 9.706, 22.696], [0.784, 2.708, 24.284], [7.323, 7.964, 24.674], [9.174, 9.977, 15.516], [7.323, 4.457, 24.668], [4.88, 4.462, 24.711], [5.926, 0.708, 17.678], [4.88, 7.956, 24.713], [4.559, 2.71, 22.897], [7.264, 0.189, 13.929], [6.006, 1.158, 21.101], [6.243, 3.947, 20.69], [0.058, 2.986, 18.9], [7.606, 0.37, 19.117], [6.029, 2.709, 24.291], [9.802, 9.708, 22.905], [2.812, 4.847, 19.058], [5.271, 9.807, 18.972], [4.506, 2.534, 20.612], [4.882, 0.961, 24.713], [7.275, 6.217, 22.713], [6.027, 9.708, 24.294], [1.037, 5.027, 20.272], [2.526, 2.898, 19.858], [7.492, 2.326, 20.281], [0.778, 6.209, 24.287], [0.583, 2.914, 20.835], [2.152, 0.629, 19.312], [5.296, 2.209, 18.798], [3.441, 7.958, 23.182], [6.023, 6.209, 24.294], [9.075, 3.948, 20.918], [2.692, 9.366, 18.552], [8.688, 7.96, 23.196], [7.936, 3.219, 18.492], [7.273, 9.71, 22.709], [5.594, 5.811, 20.848], [4.558, 6.21, 22.894], [10.136, 4.462, 24.715], [9.678, 6.143, 17.743], [2.077, 7.962, 24.66], [3.429, 0.871, 20.998], [9.804, 6.212, 22.901], [1.46, 7.018, 20.745], [6.589, 9.699, 20.645], [0.684, 0.928, 20.652], [3.444, 4.46, 23.179], [9.015, 8.47, 18.289], [0.387, 8.53, 20.402], [2.03, 2.711, 22.696], [5.718, 7.835, 20.515], [2.077, 4.455, 24.653], [4.156, 8.033, 19.037], [3.446, 0.959, 23.179], [8.692, 4.461, 23.194], [10.137, 0.96, 24.714], [9.806, 2.712, 22.901], [0.782, 9.706, 24.286], [4.599, 5.888, 19.113], [8.694, 0.96, 23.191], [2.077, 0.956, 24.65], [6.734, 9.406, 16.175], [9.607, 9.991, 19.929], [2.027, 6.215, 22.7], [10.135, 7.957, 24.718], [7.279, 2.714, 22.707], [8.793, 1.047, 21.144], [10.208, 2.509, 12.454], [4.409, 0.775, 16.356], [0.356, 6.897, 15.261], [2.706, 7.516, 15.594], [1.751, 6.74, 14.724], [7.835, 6.264, 19.281], [2.044, 4.03, 15.824], [6.068, 7.311, 14.832], [3.262, 7.781, 21.031], [7.508, 7.068, 16.88], [10.213, 1.573, 16.477], [1.694, 0.277, 15.71], [0.949, 8.575, 16.96], [2.214, 6.804, 18.851], [2.191, 5.149, 14.706], [2.337, 1.72, 17.662], [7.493, 1.142, 16.267], [6.254, 7.817, 16.176], [5.154, 7.816, 17.221], [0.238, 0.028, 18.268], [8.481, 7.064, 18.124], [2.748, 4.555, 17.089], [0.595, 3.734, 16.08], [7.741, 10.416, 15.328], [9.909, 2.118, 13.849]]}, "structure_after_r2SCAN": {"cell_angstrom": [10.5, 10.5, 30.0], "elements": "O O O O Si O O Si Si Si O O Si O O O O Si Si O O O O O Si Si O Si O O O O O Si Si Si O Si Si Si Si O O O O O O Si O O O O O O O O O O Si Si Si O O Si O O Si O O O Si O O O O O Hf O O Hf O O O O Hf O O O O O O O Hf O Hf O Hf O O Hf O O Hf Hf Hf Hf O Hf Hf O O Hf O O Hf O O O O O O Hf Hf O Hf O O O O O Hf Hf Hf O O Hf O Hf O O Hf O O O O P O O O P O P O O O La O La O O O O P O O P O O P O", "tags": "10110100000110001001000101100101011111111000110110010101111011101001000121111222212212211111221112221112111221121212212121112112121222221221122211111111111111111111111111", "positions_angstrom": [[2.009, 6.65, 10.548], [8.428, 9.501, 7.429], [1.358, 2.439, 9.533], [1.162, 2.172, 12.054], [6.46, 1.243, 5.952], [8.558, 6.629, 11.662], [7.334, 5.438, 5.669], [0.918, 10.482, 6.466], [5.293, 10.36, 8.197], [8.407, 6.592, 6.128], [3.147, 2.494, 6.035], [9.967, 4.164, 12.134], [7.519, 7.886, 11.244], [2.041, 4.934, 6.005], [6.105, 4.55, 7.919], [6.341, 0.931, 7.545], [4.974, 10.216, 9.735], [0.314, 2.493, 8.279], [7.405, 8.448, 8.124], [3.357, 8.899, 11.35], [0.814, 1.424, 7.189], [8.409, 8.034, 5.297], [5.873, 8.886, 7.736], [4.688, 5.437, 9.933], [0.693, 5.272, 6.873], [6.927, 0.37, 12.036], [6.725, 2.107, 12.209], [3.574, 0.929, 6.08], [9.287, 2.164, 8.672], [5.478, 2.999, 9.973], [3.861, 0.274, 7.556], [5.364, 10.422, 12.23], [2.281, 0.068, 5.568], [0.42, 9.544, 9.22], [2.759, 7.452, 11.728], [2.692, 1.92, 15.822], [5.702, 4.547, 12.154], [0.716, 6.573, 9.592], [8.823, 1.167, 9.901], [9.017, 5.157, 11.135], [4.214, 10.266, 11.143], [7.872, 6.982, 7.62], [10.147, 10.115, 5.518], [5.003, 0.852, 5.282], [7.67, 9.293, 12.006], [0.11, 8.057, 9.709], [0.218, 3.897, 7.538], [6.434, 3.371, 11.29], [1.407, 10.408, 10.192], [9.927, 5.966, 6.102], [1.153, 6.205, 8.101], [6.087, 7.158, 11.405], [7.592, 0.254, 5.292], [1.652, 7.689, 12.916], [3.555, 4.084, 8.046], [7.372, 0.725, 10.38], [3.842, 6.412, 12.277], [7.798, 4.165, 10.731], [1.802, 1.4, 10.706], [6.264, 4.364, 6.287], [5.119, 5.882, 11.44], [9.569, 10.325, 9.514], [10.102, 5.465, 9.978], [4.898, 4.13, 8.959], [9.408, 1.829, 11.321], [6.743, 2.852, 5.837], [3.355, 4.049, 6.42], [3.313, 1.139, 11.17], [0.94, 9.397, 7.67], [4.732, 4.597, 5.732], [8.635, 9.6, 5.819], [7.625, 8.301, 9.689], [4.358, 10.605, 22.445], [2.511, 3.397, 14.95], [8.103, 9.532, 20.508], [3.653, 5.464, 20.634], [9.171, 5.307, 18.54], [7.127, 1.859, 24.205], [1.829, 10.603, 22.239], [0.587, 3.606, 23.827], [7.127, 8.861, 24.216], [9.14, 10.495, 15.514], [7.127, 5.354, 24.211], [4.684, 5.359, 24.253], [5.773, 1.502, 17.245], [4.683, 8.853, 24.256], [4.362, 3.608, 22.44], [7.464, 0.426, 13.702], [5.821, 2.018, 20.677], [6.051, 4.773, 20.228], [-0.142, 3.705, 18.511], [7.413, 1.206, 18.725], [5.832, 3.606, 23.834], [9.605, 10.605, 22.448], [2.658, 5.672, 18.655], [5.067, 10.645, 18.53], [4.333, 3.385, 20.149], [4.685, 1.858, 24.256], [7.078, 7.114, 22.256], [5.83, 10.605, 23.837], [0.806, 5.822, 19.809], [2.342, 3.722, 19.433], [7.303, 3.196, 19.795], [0.582, 7.106, 23.83], [0.396, 3.698, 20.428], [1.963, 1.394, 18.934], [5.188, 3.029, 18.364], [3.244, 8.856, 22.724], [5.826, 7.107, 23.837], [8.865, 4.801, 20.457], [2.484, 10.161, 18.135], [8.491, 8.857, 22.738], [7.822, 4.058, 18.008], [7.077, 10.607, 22.252], [5.508, 6.676, 20.346], [4.361, 7.108, 22.437], [9.939, 5.36, 24.258], [9.452, 7.082, 17.494], [1.88, 8.859, 24.203], [3.264, 1.717, 20.563], [9.607, 7.109, 22.444], [1.252, 7.822, 20.288], [6.371, 10.563, 20.222], [0.524, 1.722, 20.309], [3.247, 5.357, 22.722], [8.548, 9.319, 18.018], [0.148, 9.303, 19.988], [1.834, 3.608, 22.239], [5.499, 8.709, 20.104], [1.88, 5.353, 24.196], [3.944, 8.868, 18.62], [3.249, 1.856, 22.722], [8.495, 5.358, 22.736], [9.94, 1.857, 24.256], [9.61, 3.61, 22.444], [0.585, 10.603, 23.829], [4.431, 6.743, 18.681], [8.497, 1.857, 22.734], [1.88, 1.854, 24.193], [6.605, 10.062, 15.937], [9.404, 10.814, 19.594], [1.831, 7.112, 22.243], [9.938, 8.854, 24.26], [7.082, 3.612, 22.25], [8.631, 1.967, 20.697], [10.197, 2.635, 12.378], [4.253, 1.54, 15.946], [0.137, 7.526, 14.904], [2.478, 8.146, 15.286], [1.543, 7.344, 14.422], [7.546, 7.017, 18.993], [1.861, 4.69, 15.522], [5.903, 8.033, 14.48], [3.02, 8.667, 20.581], [7.215, 7.722, 16.604], [10.011, 2.342, 16.25], [1.549, 0.875, 15.389], [0.722, 9.33, 16.528], [2.019, 7.597, 18.41], [1.996, 5.776, 14.398], [2.152, 2.435, 17.267], [7.439, 1.764, 15.875], [6.032, 8.511, 15.837], [4.875, 8.585, 16.801], [0.045, 0.787, 17.96], [8.168, 7.88, 17.856], [2.669, 5.194, 16.728], [0.408, 4.504, 15.861], [7.742, 10.917, 15.152], [9.859, 2.336, 13.793]]}, "run_times": ["melt and quench of 2 cells with the learned potential PET-MAD, 64 runs (170 atoms): 2,454 to 5,757 s each on 4 vCPUs (AMD EPYC, Intel Xeon).", "r²SCAN relaxation, 128 runs (170 atoms): 108 to 1,222 s each on 16 vCPUs (AMD EPYC, Intel Xeon).", "HSE06 single point, 4 runs (170 atoms): 408 to 921 s each on 16 vCPUs (AMD EPYC, Intel Xeon)."]}